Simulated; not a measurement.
{"formula": "NiPd2Pt", "space_group": "C2/m", "property": "electric field gradients and quadrupole couplings", "method": {"name": "r²SCAN", "program": "our DFT code", "known_error": "These runs use our DFT code's usual PAW data, as the ground state did."}, "notes": ["The gradients are for atoms at rest. Vzz is the tensor's principal value of largest size. A coupling is the size of eQVzz/h, for the isotope's tabulated quadrupole moment Q (Stone, IAEA, INDC(NDS)-0833, 2021).", "Spin–orbit coupling is left out, which can move the gradients at and beside Pt. In our tests it moved some heavy elements' by next to nothing, and Bi's in Bi₂Se₃ by over half.", "We haven't compared a gradient at Pt with measurement, so the known error doesn't cover it.", "The gradients are those of the magnetic state, whose order, uneven filling of the orbitals or slight distortion can give a site a gradient or an asymmetry that the structure's symmetry forbids. Where it makes a site's atoms differ, the largest is given. An NQR line leaves out the hyperfine field of that order, which would split it.", "The remaining notes are on the crystal's structure and ground state.", "r²SCAN can give a metal moments that are too large, or that the real one lacks, and can choose the wrong order."], "caution": "Some of these results are doubtful; see the notes after them.", "structure": {"cell": {"a": 9.044, "b": 2.743, "c": 4.664, "beta": 101.78}, "sites": [["Ni", "2a", 0, 0, 0], ["Pd", "4i", 0.2583, 0, 0.7576], ["Pt", "2d", 0, 0.5, 0.5]], "relaxed_in": "r²SCAN", "starting_structure": "a calculated one from the Alexandria database"}, "values": {"sites": {"Ni": {"Vzz_1e21_V_per_m2": 2.88, "asymmetry": 0.05, "isotope": "61Ni", "quadrupole_coupling_size_MHz": 11.3, "highest_NQR_line_MHz": 5.65}, "Pd": {"Vzz_1e21_V_per_m2": 2.06, "asymmetry": 0.08, "isotope": "105Pd", "quadrupole_coupling_size_MHz": 32.9, "highest_NQR_line_MHz": 9.87}, "Pt": {"Vzz_1e21_V_per_m2": 3.46, "asymmetry": 0.45, "Vzz_axis": "along c"}}}, "ground_state": {"method": "r²SCAN", "program": "our DFT code", "energy_above_hull_meV_per_atom": 47, "magnetic_order": "ferromagnetic"}, "notes_on_the_results": {"notes": ["By Löwdin's projections in our DFT code, Pt's d orbitals hold 9.05 electrons, and dxy + dx²−y² − (dxz + dyz)/2 − dz² is −0.05, with z along the axis of Vzz. These counts move charge from anions to cations, so they compare only between sites with like neighbours, and to about 0.03 electron. A positive imbalance makes Vzz more positive, but uneven p orbitals, which aren't counted, often outweigh it.", "The gradient at Pd and Pt is what is left of large parts that cancel. In our repeats of gradients over 0.3 × 10²¹ V/m² that passed our other checks, our DFT code's and VASP's sizes differed by over a quarter at 3 of 36 sites of Pd.", "The gradient at Ni is less sure than the known error says. In our repeats of gradients over 0.3 × 10²¹ V/m² that passed our other checks, our DFT code's and VASP's sizes differed by over a quarter at 17 of 48 sites of Ni, against 4% of the sites of most other elements.", "At Ni and Pd, a coarser mesh of k-points may change the gradient by up to a quarter, or by 0.04 × 10²¹ V/m² where it is small.", "The remaining notes are on the crystal's structure and ground state.", "The crystal lies 47 meV per atom above another structure of this formula, one built by analogy with a form of CoPd₂Pt, in space group P4mm."]}, "run_times": {"this_property": ["Our DFT code, r²SCAN single point with electric field gradients (4 atoms, 19,000 k-points, spin-polarised): 4.0 min on 16 vCPUs (Intel Xeon).", "Our DFT code, r²SCAN single point with electric field gradients on a coarser k-mesh as a check (4 atoms, 7,290 k-points, spin-polarised): 1.8 min on 16 vCPUs (Intel Xeon).", "Our DFT code, r²SCAN single point (4 atoms, 3,888 k-points, spin-polarised): 2.2 min on 16 vCPUs (Intel Xeon).", "Together these used 2.1 vCPU-hours."]}}